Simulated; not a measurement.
{"material": "amorphous Ge₂₃Sn₁₄Si₆Te₅₇", "nominal_atomic_percent": {"Ge": 23.0, "Si": 6.0, "Sn": 14.0, "Te": 57.0}, "how_its_cells_were_made": "A learned potential (a NEP) cooled 6 melts of about 100 atoms (starting temperature 1200 K) at 0.7 K/ps, under 0.3 GPa, and another, PET-MAD, annealed them. VASP, in r²SCAN+rVV10 without spin, then relaxed each glass's atoms and volume at 0 K. The melts were cooled under a load, which was chosen to bring six trial glasses near their measured densities. So fast a quench leaves more disorder than a real glass has, and the composition may really crystallise or unmix.", "remarks": ["Some of these results are doubtful; see the notes after them."], "cell": "Number 3 of 5. One cell's values scatter about the glass's.", "atoms_in_the_cell": {"Ge": 23, "Si": 6, "Sn": 14, "Te": 57}, "structure": {"method": "A learned potential's quench, last relaxed in r²SCAN+rVV10 by our DFT code.", "cubic_cell_side_angstrom": 14.81, "positions_angstrom": {"Ge": [[4.74, 14.15, 5.7], [2.05, 8.31, 8.35], [5.5, 13.06, 11.22], [8.38, 1.98, 9.31], [7.71, 12.61, 3.45], [9.54, 13.29, 9.86], [12.27, 5.33, 3.09], [10.79, 9.64, 10.79], [12.07, 7.07, 13.31], [4.05, 6.54, 1.34], [0.2, 8.83, 13.22], [0.69, 1.44, 9.71], [0.7, 3.37, 13.29], [0.54, 5.15, 9.61], [3.83, 2.53, 3.22], [13.08, 0.82, 5.62], [14.06, 14.64, 12.93], [5.88, 9.42, 3.27], [14.8, 12.44, 14.18], [8.91, 11.05, 1.72], [3.24, 12.77, 4.24], [4.55, 6.37, 10.5], [12.37, 12.33, 6.53]], "Si": [[5.69, 3.62, 0.12], [13.15, 1.49, 1.51], [9.93, 10.28, 5.23], [10.03, 3.78, 6.16], [1.82, 2.03, 5.98], [10.49, 14.28, 0.96]], "Sn": [[1.43, 6.06, 4.32], [8.85, 7.2, 3.18], [6.38, 9.8, 9.11], [8.95, 3.19, 1.92], [1.38, 12.67, 7.75], [8.92, 14.59, 7.37], [3.57, 10.4, 12.4], [3.24, 2.48, 12.53], [11.73, 5.97, 9.37], [8.37, 6.59, 11.83], [1.13, 9.98, 2.0], [7.29, 5.73, 8.13], [7.33, 0.38, 13.26], [0.43, 9.64, 5.57]], "Te": [[6.14, 4.65, 2.37], [5.82, 8.47, 11.75], [5.63, 0.81, 10.76], [10.17, 12.17, 14.42], [8.24, 14.81, 1.93], [0.34, 6.58, 7.05], [12.46, 14.43, 8.06], [11.73, 12.14, 10.83], [10.18, 12.81, 5.08], [7.37, 8.93, 1.08], [7.6, 9.38, 5.48], [0.82, 11.17, 11.98], [1.76, 14.73, 11.81], [3.29, 4.03, 5.59], [9.9, 8.79, 13.24], [7.95, 3.27, 13.86], [2.81, 8.76, 14.74], [3.13, 10.84, 6.12], [3.61, 7.81, 3.85], [1.95, 7.21, 10.89], [14.79, 5.47, 14.72], [10.83, 9.51, 2.96], [1.59, 0.84, 3.78], [13.9, 7.36, 2.98], [4.56, 1.37, 0.26], [9.73, 0.76, 11.32], [2.66, 3.43, 9.7], [13.12, 8.33, 11.08], [7.53, 3.98, 5.97], [1.77, 12.71, 1.25], [3.31, 0.63, 7.53], [13.81, 2.99, 11.33], [14.6, 12.52, 5.15], [5.91, 1.12, 4.23], [10.55, 1.78, 4.75], [11.69, 9.81, 7.03], [2.05, 4.63, 1.68], [10.74, 3.23, 8.52], [10.55, 5.65, 1.13], [10.88, 4.98, 11.98], [4.36, 5.14, 13.43], [14.43, 2.78, 6.98], [4.7, 12.67, 13.65], [0.45, 1.2, 0.13], [4.89, 7.19, 7.84], [0.03, 10.09, 8.51], [11.18, 5.94, 5.48], [5.26, 11.92, 2.53], [9.19, 7.68, 9.08], [13.5, 10.27, 0.27], [6.97, 4.05, 10.39], [4.0, 11.61, 9.64], [12.57, 14.01, 2.4], [13.81, 3.16, 3.3], [6.46, 13.04, 7.33], [7.82, 11.78, 11.24], [11.2, 1.75, 14.73]]}}, "density": {"method": "The volume that VASP's r²SCAN+rVV10 gave after the learned potential's quench.", "known_error": "It was about 4% under the measured density in 32 chalcogenide glasses and films.", "g_per_cm3": 5.51}, "thermal_conductivity": {"method": "Calculated by the harmonic theory of Allen and Feldman, in r²SCAN+rVV10 without spin, by our plane-wave PAW DFT code. That relaxed the cell's atoms again at its volume, to 0.003 eV/Å, and found its force constants by perturbation theory, at 300 eV and Γ. They were interpolated to 4×4×4 wavevectors. The long-ranged forces of the Born charges are left out in this cell, where the filled and empty levels at that k-point, which may be a defect's, lie within 0.5 eV, and the levels there are smeared by 0.05 eV. A mode's diffusivity sums its couplings to the others by the heat flux, and we gave that sum's delta function a Gaussian's standard deviation of 0.3 meV, which is four spacings of the lower half of the modes. The modes have Bose–Einstein statistics, and the structure is frozen at every temperature. Anharmonicity, the long free paths of sound waves, any electrons' heat and a film's interfaces are left out.", "known_error": "It usually reads low, and it failed its check on changes. For about 35 chalcogenide glasses and films at room temperature, it gave a median of about 0.75 of the measured value, and 0.6 to 1.15 for eight in ten. Most bulk selenides read about 0.7, as did Ge₂Sb₂Te₅, the best-measured film, while one laboratory's films and two Te-rich glasses mostly read high. It followed the changes among bulk Ge–Ga–Se glasses, but among like tellurides it did worse than assuming none. Other temperatures are unchecked, and many such glasses soften or crystallise below 600 K.", "at_300_k_w_per_m_k": 0.147, "along_x_y_and_z_at_300_k_w_per_m_k": [0.144, 0.17, 0.128], "by_temperature_w_per_m_k": {"100 K": 0.139, "150 K": 0.144, "200 K": 0.146, "250 K": 0.147, "300 K": 0.147, "400 K": 0.148, "500 K": 0.148, "600 K": 0.148}}, "notes_on_the_results": {"remarks": ["1 of the 6 melts ended with crystallites or stacked layers, and is left out."]}, "run_times": ["r²SCAN+rVV10 relaxation, perturbation theory and Allen–Feldman sums in our DFT code (100 atoms): 1,075 s on 16 vCPUs (AMD EPYC)."]}